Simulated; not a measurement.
{"formula": "TmNbO4", "space_group": "C2/c", "property": "effective masses", "method": {"name": "r²SCAN without spin–orbit coupling or phonons, as the bare bands' conductivity masses, averaged over each edge's carriers at 300 K", "program": "Our DFT code and BoltzTraP2 26.3.1", "known_error": "We have no test with 4f electrons in the core, and in our tests against HSE06 with spin–orbit coupling, r²SCAN's mean masses were 8% off for the electrons of 12 semiconductors and 13% off for the holes of nine, which were mostly too light."}, "notes": ["A carrier's mass is the harmonic mean over directions.", "The distance to the next band is the least at one k-point, among the states within 0.1 eV of the edge.", "Real 4f levels, which are left out, can lie within the gap, and then take the place of a band edge.", "Coordinates of k are in the reciprocal axes of the conventional cell.", "The remaining notes are on the crystal's structure and ground state.", "Tm is calculated as trivalent, with its 4f electrons held in the core, so their moment and levels are left out. Its PAW file is pslibrary's, regenerated with an added f projector that was set by agreement with VASP.", "The gap in r²SCAN is usually too narrow, but the 4f levels that are left out, above all Pr's and Tb's, can really lie inside a wide gap, and make the real one narrower still."], "structure": {"cell": {"a": 7.015, "b": 10.822, "c": 5.054, "beta": 132.14}, "sites": [["Tm", "4e", 0, 0.1281, 0.25], ["Nb", "4e", 0, 0.6097, 0.25], ["O", "8f", 0.1649, 0.2879, 0.663], ["O", "8f", 0.2499, 0.0322, 0.7934]], "relaxed_in": "r²SCAN", "starting_structure": "a calculated one from the Materials Project"}, "values": {"electron_mass_mₑ": 2.1, "electron_masses_by_direction_mₑ": {"at 11° from c": 1.2, "at 11° from the normal to the bc plane": 2.0, "along b": 6.3}, "electron_density_of_states_mass_mₑ": 3.7, "effective_density_of_conduction_states_at_300_K_per_cm3": 1.8e+20, "conduction_bottom_at": "near k = (0.09, 0, 0.4)", "distance_to_the_next_conduction_band_eV": 0.0, "hole_mass_mₑ": 2.4, "hole_masses_by_direction_mₑ": {"at 20° from the normal to the bc plane": 1.3, "at 20° from c": 2.5, "along b": 8.3}, "hole_density_of_states_mass_mₑ": 3.0, "effective_density_of_valence_states_at_300_K_per_cm3": 1.3e+20, "valence_top_at": "Γ", "distance_to_the_next_valence_band_eV": 0.11}, "ground_state": {"method": "r²SCAN", "program": "our DFT code", "energy_above_hull_meV_per_atom": 0, "magnetic_order_without_4f_moments": "none"}, "run_times": {"this_property": ["Our DFT code, r²SCAN single point with band energies, 5 runs (12 atoms, 75 k-points): from 7 s (bands at 114 k-points) to 12 s (bands at 290 k-points) on 16 vCPUs, summing to 48 s.", "Our DFT code, r²SCAN single point with band energies (12 atoms, 75 k-points, bands at 1 k-point): 8 s on 4 vCPUs (AMD EPYC).", "BoltzTraP2, band interpolation and Boltzmann transport (12 atoms, 7 bands, 624 irreducible k-points): 10 s on 4 vCPUs (Intel Xeon).", "Together these used 14 vCPU-minutes."]}}